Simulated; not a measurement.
{"formula": "(O2)BiF6", "space_group": "P-1", "property": "electric field gradients and quadrupole couplings", "method": {"name": "r²SCAN+rVV10", "program": "dft", "known_error": "In our tests on 74 crystals, none a known magnet or with a U, 83 quadrupole couplings lay typically 10% from the measured ones, but small ones can be far off, and in four salts with nearly degenerate d orbitals Fe's Mössbauer splittings were mostly 1.6 to 3 times too large."}, "notes": ["The gradients are for atoms at rest. Vzz is the tensor's principal value of largest size. A coupling is the size of eQVzz/h, for the isotope's tabulated quadrupole moment Q (Stone, IAEA, INDC(NDS)-0833, 2021, and for Bi arXiv:2503.19488). A site's number counts its element's sites in the structure's order. The gradients are calculated with harder PAW data than usual, which can change the gradients at elements other than Bi by about a tenth.", "Spin–orbit coupling is left out, which can move the gradients at and beside Bi. In our tests it moved some heavy elements' by next to nothing, and Bi's in Bi₂Se₃ by over half.", "The gradients are those of the magnetic state, whose order, uneven filling of the orbitals or slight distortion can give a site a gradient or an asymmetry that the structure's symmetry forbids. Where it makes a site's atoms differ, the largest is given. An NQR line leaves out the hyperfine field of that order, which would split it.", "The remaining notes are on the crystal's structure and ground state.", "r²SCAN+rVV10 can choose the wrong magnetic order, or give one to a crystal that really has none."], "caution": "The crystal's structure or ground state is in some doubt; see the notes after the results.", "values": {"sites": {"Bi": {"Vzz_1e21_V_per_m2": -5.73, "asymmetry": 0.62, "Vzz_axis": "towards a neighbouring F", "isotope": "209Bi", "quadrupole_coupling_size_MHz": 58.5, "highest_NQR_line_MHz": 9.43}, "O1": {"Vzz_1e21_V_per_m2": -16.7, "asymmetry": 0.35, "isotope": "17O", "quadrupole_coupling_size_MHz": 10.3, "highest_NQR_line_MHz": 3.03}, "O2": {"Vzz_1e21_V_per_m2": -16.5, "asymmetry": 0.37, "isotope": "17O", "quadrupole_coupling_size_MHz": 10.2, "highest_NQR_line_MHz": 2.99}, "F1": {"Vzz_1e21_V_per_m2": 15.0, "asymmetry": 0.39}, "F2": {"Vzz_1e21_V_per_m2": 19.7, "asymmetry": 0.08}, "F3": {"Vzz_1e21_V_per_m2": 18.4, "asymmetry": 0.11}, "F4": {"Vzz_1e21_V_per_m2": 19.7, "asymmetry": 0.02}, "F5": {"Vzz_1e21_V_per_m2": 17.6, "asymmetry": 0.17}, "F6": {"Vzz_1e21_V_per_m2": 14.0, "asymmetry": 0.51}}}, "structure": {"cell": {"a": 5.064, "b": 6.444, "c": 7.522, "alpha": 88.91, "beta": 95.77, "gamma": 83.37}, "sites": [["Bi", "2i", 0.3233, 0.277, 0.1983], ["O", "2i", 0.0395, 0.2036, 0.6019], ["O", "2i", 0.2576, 0.174, 0.658], ["F", "2i", 0.0099, 0.3883, 0.3317], ["F", "2i", 0.1109, 0.2958, 0.9616], ["F", "2i", 0.214, -0.007, 0.25], ["F", "2i", 0.4352, 0.5597, 0.1746], ["F", "2i", 0.3419, 0.8746, 0.8786], ["F", "2i", 0.4834, 0.7493, 0.5484]], "relaxed_in": "r²SCAN+rVV10", "starting_structure": "a calculated one from the Alexandria database"}, "ground_state": {"method": "r²SCAN+rVV10", "program": "dft", "energy_above_hull_meV_per_atom": 0, "magnetic_order": "antiferromagnetic", "kind_of_order_is_decided_in_this_method": false}, "notes_on_the_results": {"notes": ["By Löwdin's projections, Bi's p orbital along the axis of Vzz holds 0.46 electrons, and the two across it 0.46 each on average. These counts move charge from anions to cations, so they compare only between sites with like neighbours, and to about 0.03 electron. In our tests an imbalance of under 0.2 electron followed the gradient poorly.", "The remaining notes are on the crystal's structure and ground state.", "The crystal's relaxation moved far from the starting structure.", "Started from a learned potential's guess instead, DFT relaxes the crystal into another form, with space group P-1 and 14.21 Å³ per atom, which is 4 meV per atom lower.", "Where a spin is spread over several atoms, as here, the gap in r²SCAN+rVV10 was typically about half of HSE06's in our tests."]}, "run_times": {"this_property": ["r²SCAN+rVV10 single point with electric field gradients (18 atoms, 168 k-points, spin-polarised, 800 eV cutoff): 3.4 min on 16 vCPUs (AMD EPYC).", "r²SCAN+rVV10 single point (18 atoms, 168 k-points, spin-polarised): 85 s on 16 vCPUs (AMD EPYC).", "Together these used 77 vCPU-minutes."]}}